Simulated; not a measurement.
{"formula": "ZrPt3Al2", "space_group": "P6_3/mmc", "property": "surface energy and work function", "of": {"face": "(1 0 -1 4)", "termination": "Al, with Pt at 0.37 Å beneath it as cut"}, "method": {"name": "r²SCAN on a slab", "program": "dft", "known_error": "In our r²SCAN tests, work functions were 0.2 eV too low on average and up to 0.7 (37 faces of 16 crystals), and five elements' mean surface energies within 21% of measurement; compounds' are untested."}, "notes": ["The surface stress is rough: in our test on one face of a metal, it went from 0.8 to 1.9 N/m with the mesh and the thickness.", "The cut breaks 17.0 Pt–Al (2.56 to 2.65 Å), 12.2 Zr–Pt (2.86 to 3.05 Å), 9.7 Pt–Pt (2.87 to 2.95 Å) and 7.3 Zr–Al (3.24 Å) bonds per nm², for the two new faces together.", "The slab is bare and stoichiometric. A learned potential (PET-OMat) chose its cut and starting positions, from which r²SCAN relaxed it. A reconstruction may have been missed, and no other thickness was tried.", "The values leave out spin–orbit coupling."], "values": {"surface_energy_J_per_m2": 1.83, "work_function_eV": 4.41, "tensile_surface_stress_averaged_over_directions_N_per_m": 2.6, "outer_atoms_move_out_from_slab_middle_A": {"Al": -0.1}}, "structure": {"cell": {"a": 4.28, "c": 12.212}, "sites": [["Zr", "2b", 0, 0, 0.25], ["Pt", "2a", 0, 0, 0], ["Pt", "4f", "1/3", "2/3", 0.1324], ["Al", "4f", "1/3", "2/3", 0.578]], "relaxed_in": "r²SCAN", "starting_structure": "a guess, made by putting other elements into another crystal's structure, and relaxing or resizing it with learned potentials", "slab": {"atoms": 60, "thickness_A": 11.8, "surface_cell": {"a": 4.28, "b": 19.21, "gamma": 90.0}}}, "ground_state": {"method": "r²SCAN", "program": "dft", "energy_above_hull_meV_per_atom": 18, "magnetic_order": "none"}, "notes_on_the_results": {"notes": ["Another cut of this face gives 1.86 J/m²."]}, "run_times": {"this_property": ["The learned potential PET-OMat, first guess at the structure, which DFT may not use (12 atoms): 10 s on 4 vCPUs (AMD EPYC).", "The learned potential PET-OMat, screening and relaxations of candidate slabs, 3 runs (at most 112 atoms): from 37 s (1 face) to 2.0 min (13 faces) on 16 vCPUs, summing to 3.4 min.", "r²SCAN relaxation in a fixed cell, 6 runs (cell with vacuum): from 18 s (12 atoms, 81 k-points, 4 steps) to 87 s (60 atoms, 18 k-points, 7 steps) on 16 vCPUs, summing to 4.3 min.", "r²SCAN single point, 8 runs: from 16 s (12 atoms, 1,170 k-points) to 1.9 min (24 atoms, 624 k-points) on 16 vCPUs, summing to 7.2 min.", "r²SCAN single point, 2 runs (12 atoms): 43 s (1,014 k-points) and 44 s (169 k-points, cell with vacuum) on 4 vCPUs (Intel Xeon).", "Together these used 4.1 vCPU-hours.", "These runs were for 6 cuts of its faces together."]}}